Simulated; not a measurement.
{"formula": "Rb3Tm(BO3)2", "space_group": "P-3m1", "property": "band gap", "method": {"name": "HSE06, without phonons or spin–orbit coupling", "program": "our DFT code", "known_error": "In our tests on crystals other than halides to which it gave 4 to 6 eV, HSE06 missed 14 measured band gaps by 0.4 eV on average, nearly always too narrow, and 28 edges of absorption by as much, either way."}, "notes": ["Real 4f levels can lie within the gap, and absorb light below it.", "The remaining notes are on the crystal's structure and ground state.", "Tm is calculated as trivalent, with its 4f electrons held in the core, so their moment and levels are left out. Its PAW file is pslibrary's, regenerated with an added f projector that was set by agreement with VASP.", "Tm's empty 4f level may really lie below the conduction band, and narrow the gap."], "values": {"band_gap_eV": 4.34, "gap_type": "direct", "valence_top_at": "Γ", "conduction_bottom_at": "Γ", "least_direct_gap_eV": 4.34}, "structure": {"cell": {"a": 5.561, "c": 7.039}, "sites": [["Rb", "1a", 0, 0, 0], ["Rb", "2d", "1/3", "2/3", 0.243], ["Tm", "1b", 0, 0, 0.5], ["B", "2d", "1/3", "2/3", 0.6846], ["O", "6i", 0.1892, 0.8108, 0.6851]], "relaxed_in": "r²SCAN", "starting_structure": "a calculated one from the Alexandria database"}, "ground_state": {"method": "r²SCAN", "program": "our DFT code", "energy_above_hull_meV_per_atom": 0, "band_gap_eV": 3.28, "magnetic_order_without_4f_moments": "none"}, "run_times": {"this_property": ["Our DFT code, HSE06 single point with band energies (12 atoms, 36 k-points, bands at 2 k-points): 14 s on 16 vCPUs (AMD EPYC)."]}}